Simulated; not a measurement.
{"title": "Co-reactant's ligand exchange, on α-cristobalite SiO₂(101) with 4.9 single silanols per nm²: first NiCp₂ binds at O–H and loses Cp as CpH; and in this step N₂H₄ replaces the grafted group's Cp with NHNH₂, releasing CpH", "sort": "co-reactant's ligand exchange", "process": "Steps of this sort occur in a co-reactant's half-cycle of atomic layer deposition. These molecules and this surface are one of many combinations that were calculated for comparison, and need not be a working process.", "equation": "O–Ni(C₅H₅)* + N₂H₄ → O–Ni(NHNH₂)* + CpH", "notation": "A star marks what is bound to the surface. The atoms before a grafted atom count the surface's hydrogens that its ligands have taken, and it may be bonded to more. Cp is cyclopentadienyl.", "surface": "α-cristobalite SiO₂(101) with 4.9 single silanols per nm², carrying the product of O–H* + NiCp₂ → O–Ni(C₅H₅)* + CpH. Its Ni atom is bonded to one O of the face's own", "molecules": ["NiCp₂, bis(cyclopentadienyl)nickel", "N₂H₄, hydrazine", "CpH, cyclopentadiene"], "series": [{"series": "on α-cristobalite SiO₂(101) with 4.9 single silanols per nm²: first M(C₅H₅)₂ binds at O–H and loses Cp as CpH; and in this step N₂H₄ replaces the grafted group's Cp with NHNH₂, releasing CpH", "what_changes": "the central atom M", "here": "Ni"}, {"series": "on α-cristobalite SiO₂(101) with 4.9 single silanols per nm²: first NiL₂ binds at O–H and loses L as HL; and in this step N₂H₄ replaces the grafted group's L with NHNH₂, releasing HL", "what_changes": "the ligand L", "here": "Cp"}, {"series": "on α-cristobalite SiO₂(101) with 4.9 single silanols per nm²: first NiCp₂ binds at O–H and loses Cp as CpH; and in this step HY replaces the grafted group's Cp with Y, releasing CpH", "what_changes": "the molecule HY", "here": "N₂H₄"}], "method": {"slab": "The slab was cut from the bulk crystal, with two sheets of tetrahedra. Its lowest layers are held at the bulk's places, and their cut bonds are capped with H. Its top was annealed with the learned potential PET-MAD-S 1.6, and r²SCAN+rVV10 then chose among several forms. The cell has r²SCAN+rVV10's own lattice constants. For this record DFT relaxed all but the 40 held atoms of the slab's 122 (NiSi₃₂C₅H₂₀O₆₄), in a periodic cell of 12.86 by 12.86 Å at 99° (1.63 nm²) that is 25 Å high.", "dft": "Plane-wave PAW DFT in our DFT code, with a cutoff of 540 eV (around which the plane waves fade out), the Γ point alone, Gaussian smearing of 0.01 eV and a dipole correction. Each gas is one molecule in a box, at the same cutoff. Structures were converged on r²SCAN+rVV10's own forces, to 0.03 eV/Å unless a doubt says otherwise, by our optimiser, in which a learned potential only chooses the next point. Each energy is then a single point with a search for lower electronic states, magnetic ones included. The values in HSE06-D3(BJ), rev-vdW-DF2, RPBE and ωB97M-V are such single points on r²SCAN+rVV10's structures, and not those methods' own minima or saddles. RPBE has no dispersion term, so can put a state that dispersion binds, as it does a large adsorbed molecule, far too high.", "search": "Paths were searched with the potential PET-MAD (PET-MAD-S 1.6, learned from r²SCAN without spin), with D3(BJ) added. From 2 choices of reacting atoms it relaxed 263 poses with the bonds half made, tried to climb from 33 of them to saddles, and drove the bonds from 20 other starts, and found 43 paths, repeats included. A second learned potential made 163 further searches for saddles and relaxed 200 poses of the adsorbed gas. The path that is given began as the second potential's proposal. 5 of the lowest paths were then tried in DFT. The record gives one that runs downhill from the gas if there is one, and otherwise the lowest, preferring those without side reactions. Each saddle has a negative curvature in DFT, and was followed down on both sides. A lower path, or another reaction altogether, may exist. Any barrier between the gas and the path's start wasn't searched for in DFT.", "zero_point_terms": "They are harmonic, from the vibrations of 18 atoms at and around the reacting bonds, with all the others held. Each is for r²SCAN+rVV10's own states, and needn't suit a method whose value is between others.", "warnings": "The optimiser's points go through the program's interface for dynamics, which can warn of a trajectory's energy whenever the search jumps to an unrelated structure. A real change of electronic state at a given structure shows against its single point, and is then listed as a doubt."}, "known_errors": ["This sort of step missed our check against measurements. Against 4 measured apparent activation energies, of silanes with silica's OH and of water with Al–CH₃, with zero-point terms added, r²SCAN+rVV10 was off by 0.27 eV on average (31% of their mean size), and too low in 2. On the same structures the error was 0.26 eV (30%) in HSE06-D3(BJ), 0.28 eV (33%) in rev-vdW-DF2, 0.48 eV (56%) in RPBE. Of 5 differences over 0.3 eV between those cases, r²SCAN+rVV10 had the right sign in 3, and was off by 0.45 eV (55%) on average. One reference was measured in supercritical CO₂, and one is our slope through two measured rates. No barrier of a metal precursor, or on a nitride, was checked. As a rough test of energies, one molecule's ligand exchanges in r²SCAN+rVV10 released this share of a whole cycle's measured heat, which includes the film's condensation: 72% for Al₂O₃.", "In 97 random steps of this kind, searched with one potential, a second search with twice the tries found a path more than 0.1 eV lower, or one with no barrier, in 16, where barriers averaged 0.9 eV. Three slower ones hadn't ended, and neither search can find a mechanism that wasn't among its routes.", "On our structures, mostly of non-metals, VASP's single points repeated 133 of r²SCAN+rVV10's barriers to 0.008 eV on average (1% of their mean size), and 159 reaction energies to 0.012 eV (1%). A finer k-mesh moved such values by under 0.01 eV on average (under 1%), and by 0.17 eV at most.", "Energies are electronic ones, extrapolated to no smearing, with no zero-point, thermal or entropy terms and no spin–orbit coupling. They hold for this slab and coverage, and the slab's size wasn't varied for this case."], "reacting_bonds": {"site_and_mechanism": "at the grafted Ni, with the molecule's hydrogen going straight to the C₅H₅", "bonds_to_form": ["H125–C113", "Ni112–N123"], "bonds_to_break": ["N123–H125"], "bonds_free_to_break_or_stay": ["Ni112–C113", "Ni112–C114", "Ni112–C115", "Ni112–C116", "Ni112–C117"]}, "outcome": "Two saddles were found on the path. The path's largest rise is from the adsorbed complex to the products apart.", "values": [{"quantity": "barrier", "definition": "The energy of saddle 2 less that of the adsorbed complex. It's the path's largest rise from a minimum to a later saddle. The path itself starts 0.13 eV above the latter, and no barrier between those two was calculated.", "eV": {"r²SCAN+rVV10": 1.6, "HSE06-D3(BJ)": 1.69, "rev-vdW-DF2": 1.74, "RPBE": 1.75, "ωB97M-V": 1.9}, "agreement": "The slab's 4 methods with dispersion span 0.30 eV, or 19% of r²SCAN+rVV10's value.", "zero_point_term_to_add_eV": {"r²SCAN+rVV10": -0.15}}, {"quantity": "saddle's energy from the gas", "definition": "The energy of saddle 2 less that of the reactants apart. It's negative where the saddle lies below the gas's level.", "eV": {"r²SCAN+rVV10": 0.34, "HSE06-D3(BJ)": 0.52, "rev-vdW-DF2": 0.69, "RPBE": 1.39, "ωB97M-V": 0.68}, "agreement": "The slab's 4 methods with dispersion agree on the sign, and span 0.35 eV, or 103% of r²SCAN+rVV10's value. RPBE, without dispersion, has the same sign as r²SCAN+rVV10.", "zero_point_term_to_add_eV": {"r²SCAN+rVV10": -0.04}}, {"quantity": "reverse barrier", "definition": "The energy of saddle 2 less that of the path's end. It's the largest such rise on the way back from the path's end.", "eV": {"r²SCAN+rVV10": 0.09, "HSE06-D3(BJ)": -0.05, "rev-vdW-DF2": 0.18, "RPBE": 0.14, "ωB97M-V": 0.1}, "agreement": "The slab's 4 methods with dispersion disagree on the sign, and span 0.23 eV.", "zero_point_term_to_add_eV": {"r²SCAN+rVV10": -0.07}}, {"quantity": "largest rise", "definition": "Each method's own largest rise from one state to a later one, between the reactants and the products, among the states that it calculated. In r²SCAN+rVV10 it's from the adsorbed complex to the products apart.", "eV": {"r²SCAN+rVV10": 1.77, "HSE06-D3(BJ)": 1.74, "rev-vdW-DF2": 1.74, "RPBE": 1.75, "ωB97M-V": 1.9}, "agreement": "The slab's 4 methods with dispersion span 0.16 eV, or 9% of r²SCAN+rVV10's value.", "zero_point_term_to_add_eV": {"r²SCAN+rVV10": -0.13}}, {"quantity": "adsorption energy", "definition": "The energy of the adsorbed complex less that of the reactants apart. It's negative where the gas binds, before it reacts. Only places near the reacting sites were searched.", "eV": {"r²SCAN+rVV10": -1.26, "HSE06-D3(BJ)": -1.18, "rev-vdW-DF2": -1.05, "RPBE": -0.37, "ωB97M-V": -1.22}, "agreement": "The slab's 4 methods with dispersion agree on the sign, and span 0.21 eV, or 17% of r²SCAN+rVV10's value. RPBE, without dispersion, has the same sign as r²SCAN+rVV10.", "zero_point_term_to_add_eV": {"r²SCAN+rVV10": 0.11}}, {"quantity": "reaction energy", "definition": "The energy of the products apart less that of the reactants apart. It's negative where the step releases energy. The surface after was relaxed from this path's end, and may not be in its lowest form.", "eV": {"r²SCAN+rVV10": 0.51, "HSE06-D3(BJ)": 0.56, "rev-vdW-DF2": 0.61, "RPBE": 0.73, "ωB97M-V": 0.57}, "agreement": "The slab's 4 methods with dispersion agree on the sign, and span 0.10 eV, or 20% of r²SCAN+rVV10's value. RPBE, without dispersion, has the same sign as r²SCAN+rVV10.", "zero_point_term_to_add_eV": {"r²SCAN+rVV10": -0.03}}, {"quantity": "reaction energy before anything leaves", "definition": "The energy of the path's end less that of the reactants apart.", "eV": {"r²SCAN+rVV10": 0.25, "HSE06-D3(BJ)": 0.56, "rev-vdW-DF2": 0.51, "RPBE": 1.25, "ωB97M-V": 0.58}, "agreement": "The slab's 4 methods with dispersion agree on the sign, and span 0.33 eV, or 132% of r²SCAN+rVV10's value. RPBE, without dispersion, has the same sign as r²SCAN+rVV10.", "zero_point_term_to_add_eV": {"r²SCAN+rVV10": 0.03}}, {"quantity": "desorption energy of what leaves", "definition": "The energy of the products apart less that of the path's end. It includes the surface's relaxation afterwards, and no barrier to it was searched for.", "eV": {"r²SCAN+rVV10": 0.26, "HSE06-D3(BJ)": 0.0, "rev-vdW-DF2": 0.09, "RPBE": -0.51, "ωB97M-V": -0.01}, "agreement": "The slab's 4 methods with dispersion lie on both sides of zero, and span 0.27 eV, or 104% of r²SCAN+rVV10's value. RPBE, without dispersion, has the opposite sign to r²SCAN+rVV10.", "zero_point_term_to_add_eV": {"r²SCAN+rVV10": -0.06}}], "rate_constants": {"about": "log₁₀ of rates in s⁻¹ over one saddle at one site, by harmonic transition-state theory. Each takes its method's energies, and r²SCAN+rVV10's quantum vibrations of the atoms that the zero-point terms cover, with those under 50 cm⁻¹ raised to that. The spread is that of the methods with dispersion. It isn't the whole error, since tunnelling, other paths, anharmonic motion and the other atoms' entropy are left out. None is given where a barrier is too low for the theory, or from a molecule that the method binds by under 3kT. They haven't been checked against measurements, and aren't rates of growth or etching.", "tables": [{"of": "From the gas over saddle 2. It's for a free site and an ideal gas at 1 Torr, and holds while adsorbed molecules mostly desorb again. None is given where they would mostly fill the site. The products lie above this saddle, so the whole step can be far slower.", "rates": [{"celsius": 200, "log10_per_second": {"r²SCAN+rVV10": null, "HSE06-D3(BJ)": -4.7, "rev-vdW-DF2": -6.5, "RPBE": -13.9, "ωB97M-V": -6.4}}, {"celsius": 300, "log10_per_second": {"r²SCAN+rVV10": -2.2, "HSE06-D3(BJ)": -3.8, "rev-vdW-DF2": -5.3, "RPBE": -11.4, "ωB97M-V": -5.2}, "spread_in_decades": 3.1}, {"celsius": 400, "log10_per_second": {"r²SCAN+rVV10": -1.8, "HSE06-D3(BJ)": -3.1, "rev-vdW-DF2": -4.4, "RPBE": -9.6, "ωB97M-V": -4.3}, "spread_in_decades": 2.6}]}, {"of": "From the adsorbed complex over saddle 2. The molecule can desorb instead, so this doesn't rank gases by how readily they react. The products lie above this saddle, so the whole step can be far slower.", "rates": [{"celsius": 100, "log10_per_second": {"r²SCAN+rVV10": -7.4, "HSE06-D3(BJ)": -8.5, "rev-vdW-DF2": -9.2, "RPBE": -9.4, "ωB97M-V": -11.4}, "spread_in_decades": 4.0}, {"celsius": 200, "log10_per_second": {"r²SCAN+rVV10": -3.2, "HSE06-D3(BJ)": -4.1, "rev-vdW-DF2": -4.6, "RPBE": -4.8, "ωB97M-V": -6.3}, "spread_in_decades": 3.1}, {"celsius": 300, "log10_per_second": {"r²SCAN+rVV10": -0.4, "HSE06-D3(BJ)": -1.2, "rev-vdW-DF2": -1.6, "RPBE": -1.8, "ωB97M-V": -3.1}, "spread_in_decades": 2.7}, {"celsius": 400, "log10_per_second": {"r²SCAN+rVV10": 1.5, "HSE06-D3(BJ)": 0.8, "rev-vdW-DF2": 0.5, "RPBE": 0.4, "ωB97M-V": -0.8}, "spread_in_decades": 2.3}]}]}, "notes": ["A separate search over sites and conformers found no product of this equation alone that lies more than 0.05 eV below this path's.", "HSE06-D3(BJ)'s values are less sure, since the program warned of saddle 1, saddle 2 and the path's end (dispersion reference change)."], "states": {"about": "All of these are r²SCAN+rVV10's, unless a key names another method. An atom's number is its place in the cell, and a bonded neighbour is any atom within about 1.3 times the sum of the covalent radii, which at a saddle can be a mere contact. Energies count from the surface before the step, with any arriving gas far away. An imaginary wavenumber is from DFT's curvature along a direction that the optimiser's model gave, so its size is a lower limit. Stiff vibrations are the harmonic ones above 1300 cm⁻¹, of the atoms around the reacting bonds alone. Atoms' moments are Hirshfeld's. A slab's gap and edges are those of the whole thin slab at its k-points, surface states and underside included, so they aren't the material's own. Where a molecule has no bound empty level, its LUMO is a state of its box. The dipole is the whole cell's, and is positive where its positive end is on top.", "in_order": [{"state": "the surface before the step", "is": "a minimum", "lengths_Å": {"Ni112–C113": 2.09, "Ni112–C114": 2.11, "Ni112–C115": 2.13, "Ni112–C116": 2.12, "Ni112–C117": 2.1}, "bonded_neighbours_Å": {"Ni112": "O104 1.81, C113 2.09, C117 2.10, C114 2.11, C116 2.12, C115 2.13", "C113": "H118 1.08, C117 1.42, C114 1.43, Ni112 2.09", "C114": "H119 1.08, C115 1.42, C113 1.43, Ni112 2.11", "C115": "H120 1.08, C116 1.42, C114 1.42, Ni112 2.13", "C116": "H121 1.08, C115 1.42, C117 1.42, Ni112 2.12", "C117": "H122 1.08, C113 1.42, C116 1.42, Ni112 2.10"}, "bader_charges_e": {"Ni112": 0.93, "C113": -0.13, "C114": -0.12, "C115": -0.1, "C116": -0.11, "C117": -0.12}, "moments_muB": {"cell": 2.0, "Ni112": 1.4, "O104": 0.12}, "gap_eV": {"r²SCAN+rVV10": 1.99, "HSE06-D3(BJ)": 3.66}, "band_edges_from_the_vacuum_eV": {"r²SCAN+rVV10": {"highest_filled": -5.7, "lowest_empty": -3.71}, "HSE06-D3(BJ)": {"highest_filled": -6.42, "lowest_empty": -2.75}}, "dipole_e_Å": 0.32}, {"state": "the arriving gas", "is": "a molecule of N₂H₄", "lengths_Å": {"N123–H125": 1.02}, "stiff_vibrations_per_cm": [1304, 1337, 1673, 1687, 3441, 3454, 3547, 3553], "bonded_neighbours_Å": {"N123": "H126 1.01, H125 1.02, N124 1.43", "H125": "N123 1.02"}, "bader_charges_e": {"N123": -0.69, "H125": 0.33}, "homo_lumo_gap_eV": {"r²SCAN+rVV10": 5.77, "HSE06-D3(BJ)": 6.32}}, {"state": "the adsorbed complex", "is": "a minimum off the path, the lowest that was found with the gas whole, which may lie at another site", "energy_eV": -1.26, "lengths_Å": {"N123–H125": 1.02, "N124–Ni112": 2.1, "N123–H101": 1.88}, "bonded_neighbours_Å": {"H101": "O98 0.98", "Ni112": "O104 1.86, N124 2.10, C114 2.14, C117 2.15, C113 2.16, C115 2.17, C116 2.17", "N123": "H126 1.02, H125 1.02, N124 1.44", "N124": "H128 1.01, H127 1.02, N123 1.44, Ni112 2.10", "H125": "N123 1.02"}, "bader_charges_e": {"H101": 0.64, "Ni112": 1.01, "N123": -0.73, "N124": -0.73, "H125": 0.44, "sum over the atoms from the gas": 0.13}, "moments_muB": {"cell": 2.0, "Ni112": 1.43}, "gap_eV": {"r²SCAN+rVV10": 1.44, "HSE06-D3(BJ)": 3.37}, "dipole_e_Å": 0.54, "other_bonds_since_the_reactants": "Ni112–N124 formed"}, {"state": "the path's start", "is": "a minimum", "energy_eV": -1.14, "lengths_Å": {"H125–C113": 3.29, "Ni112–N123": 2.08, "N123–H125": 1.01, "Ni112–C113": 2.16, "Ni112–C114": 2.15, "Ni112–C115": 2.18, "Ni112–C116": 2.17, "Ni112–C117": 2.15}}, {"state": "saddle 1", "is": "a saddle", "energy_eV": -0.66, "lengths_Å": {"H125–C113": 2.58, "Ni112–N123": 2.0, "N123–H125": 1.02, "Ni112–C113": 2.93, "Ni112–C114": 2.62, "Ni112–C115": 2.12, "Ni112–C116": 2.14, "Ni112–C117": 2.66}, "angles_deg": {"N123–H125–C113": 109, "Ni112–C113–H125": 54, "H125–N123–Ni112": 110, "C113–Ni112–N123": 74, "C114–Ni112–N123": 88, "C115–Ni112–N123": 121, "C116–Ni112–N123": 120, "C117–Ni112–N123": 88}, "imaginary_wavenumber_per_cm": 119, "bonded_neighbours_Å": {"Ni112": "O104 1.94, N123 2.00, C115 2.12, C116 2.14", "C113": "H118 1.08, C117 1.40, C114 1.41", "C114": "H119 1.08, C113 1.41, C115 1.42", "C115": "H120 1.08, C114 1.42, C116 1.43, Ni112 2.12", "C116": "H121 1.08, C117 1.43, C115 1.43, Ni112 2.14", "C117": "H122 1.08, C113 1.40, C116 1.43", "N123": "H125 1.02, H126 1.02, N124 1.46, Ni112 2.00", "H125": "N123 1.02"}, "bader_charges_e": {"Ni112": 1.13, "C113": -0.09, "C114": -0.09, "C115": -0.17, "C116": -0.19, "C117": -0.09, "N123": -0.74, "H125": 0.41}, "moments_muB": {"cell": 2.0, "Ni112": 1.57, "C114": 0.12, "C117": 0.12}, "gap_eV": {"r²SCAN+rVV10": 1.81, "HSE06-D3(BJ)": 3.38}, "dipole_e_Å": 0.2}, {"state": "intermediate 1", "is": "a minimum", "energy_eV": -0.71, "lengths_Å": {"H125–C113": 2.25, "Ni112–N123": 2.0, "N123–H125": 1.02, "Ni112–C113": 3.23, "Ni112–C114": 2.84, "Ni112–C115": 2.12, "Ni112–C116": 2.14, "Ni112–C117": 2.87}}, {"state": "saddle 2", "is": "a saddle", "energy_eV": 0.34, "lengths_Å": {"H125–C113": 1.2, "Ni112–N123": 1.93, "N123–H125": 1.65, "Ni112–C113": 3.01, "Ni112–C114": 3.21, "Ni112–C115": 2.74, "Ni112–C116": 2.16, "Ni112–C117": 2.41}, "angles_deg": {"N123–H125–C113": 148, "Ni112–C113–H125": 57, "H125–N123–Ni112": 91, "C113–Ni112–N123": 63, "C114–Ni112–N123": 72, "C115–Ni112–N123": 95, "C116–Ni112–N123": 113, "C117–Ni112–N123": 87}, "imaginary_wavenumber_per_cm": 367, "bonded_neighbours_Å": {"Ni112": "O104 1.86, O97 2.09, N123 1.93, C116 2.16", "C113": "H118 1.09, H125 1.20, C114 1.47, C117 1.47", "C114": "H119 1.08, C115 1.36, C113 1.47", "C115": "H120 1.08, C114 1.36, C116 1.45", "C116": "H121 1.08, C117 1.39, C115 1.45, Ni112 2.16", "C117": "H122 1.08, C116 1.39, C113 1.47", "N123": "H126 1.02, N124 1.45, Ni112 1.93", "H125": "C113 1.20"}, "bader_charges_e": {"Ni112": 1.18, "C113": -0.11, "C114": -0.04, "C115": -0.06, "C116": -0.16, "C117": -0.09, "N123": -0.76, "H125": 0.26}, "moments_muB": {"cell": 2.0, "Ni112": 1.61, "N123": 0.12}, "gap_eV": {"r²SCAN+rVV10": 1.63, "HSE06-D3(BJ)": 3.35}, "dipole_e_Å": 0.41, "other_bonds_since_the_reactants": "O97–Ni112 formed"}, {"state": "the path's end", "is": "a minimum", "energy_eV": 0.25, "lengths_Å": {"H125–C113": 1.1, "Ni112–N123": 1.94, "N123–H125": 2.33, "Ni112–C113": 3.01, "Ni112–C114": 3.24, "Ni112–C115": 2.81, "Ni112–C116": 2.11, "Ni112–C117": 2.2}, "bonded_neighbours_Å": {"Ni112": "O104 1.86, O97 2.11, N123 1.94, C116 2.11, C117 2.20", "C113": "H118 1.10, H125 1.10, C114 1.49, C117 1.50", "C114": "H119 1.08, C115 1.35, C113 1.49", "C115": "H120 1.08, C114 1.35, C116 1.46", "C116": "H121 1.08, C117 1.38, C115 1.46, Ni112 2.11", "C117": "H122 1.08, C116 1.38, C113 1.50, Ni112 2.20", "N123": "H126 1.02, N124 1.46, Ni112 1.94", "H125": "C113 1.10"}, "bader_charges_e": {"Ni112": 1.15, "C113": 0.02, "C114": -0.04, "C115": -0.03, "C116": -0.14, "C117": -0.1, "N123": -0.73, "H125": 0.1}, "moments_muB": {"cell": 2.0, "Ni112": 1.53, "N123": 0.17}, "gap_eV": {"r²SCAN+rVV10": 1.35, "HSE06-D3(BJ)": 2.95}, "dipole_e_Å": 0.58, "other_bonds_since_the_reactants": "O97–Ni112 formed"}, {"state": "the surface after the step", "is": "a minimum", "lengths_Å": {"Ni112–N123": 1.78}, "stiff_vibrations_per_cm": [1419, 1638, 3407, 3469, 3490], "bonded_neighbours_Å": {"Ni112": "N123 1.78, O104 1.80, O97 2.14", "N123": "H126 1.02, N124 1.43, Ni112 1.78"}, "bader_charges_e": {"Ni112": 1.09, "N123": -0.75}, "moments_muB": {"cell": 2.0, "Ni112": 1.51, "N123": 0.26}, "gap_eV": {"r²SCAN+rVV10": 2.17, "HSE06-D3(BJ)": 3.78}, "band_edges_from_the_vacuum_eV": {"r²SCAN+rVV10": {"highest_filled": -5.52, "lowest_empty": -3.35}, "HSE06-D3(BJ)": {"highest_filled": -6.26, "lowest_empty": -2.48}}, "dipole_e_Å": 0.28, "other_bonds_since_the_reactants": "O97–Ni112 formed"}, {"state": "the leaving gas", "is": "a molecule of C₅H₆", "lengths_Å": {"H125–C113": 1.1}, "bonded_neighbours_Å": {"C113": "H118 1.10, H125 1.10, C117 1.50, C114 1.50", "C114": "H119 1.08, C115 1.35, C113 1.50", "C115": "H120 1.08, C114 1.35, C116 1.46", "C116": "H121 1.08, C117 1.35, C115 1.46", "C117": "H122 1.08, C116 1.35, C113 1.50", "H125": "C113 1.10"}, "bader_charges_e": {"C113": 0.02, "C114": -0.05, "C115": -0.04, "C116": -0.04, "C117": -0.05, "H125": 0.03}, "homo_lumo_gap_eV": {"r²SCAN+rVV10": 4.15, "HSE06-D3(BJ)": 5.0}}]}, "structures": {"about": "Positions in Å of the reacting groups and the atoms that hold them, with the vacuum along +z. The slab is periodic in its plane, so two bonded atoms may be printed a cell apart. The minima and saddles are r²SCAN+rVV10's.", "the path's start": "O97 5.14 8.03 13.93; O104 4.86 11.64 14.23; Ni112 5.82 11.03 15.73; C113 6.82 10.74 17.62; C114 6.60 12.13 17.40; C115 7.34 12.51 16.24; C116 7.96 11.36 15.72; C117 7.63 10.25 16.57; H118 6.40 10.16 18.42; H119 6.01 12.79 18.02; H120 7.36 13.49 15.79; H121 8.56 11.31 14.83; H122 7.97 9.24 16.44; N123 4.09 9.91 16.00; N124 2.92 10.78 15.92; H125 3.97 9.31 16.81; H126 4.06 9.29 15.19; H127 3.30 11.58 15.40; H128 2.74 11.11 16.86", "saddle 1": "O97 5.35 8.13 13.87; O104 4.87 11.46 14.21; Ni112 5.21 9.86 15.25; C113 4.73 9.43 18.10; C114 5.27 10.68 17.74; C115 6.40 10.46 16.90; C116 6.54 9.05 16.73; C117 5.49 8.43 17.47; H118 3.88 9.26 18.75; H119 4.90 11.65 18.05; H120 7.10 11.22 16.58; H121 7.38 8.55 16.28; H122 5.32 7.36 17.53; N123 3.24 9.62 15.43; N124 2.62 10.91 15.70; H125 3.04 8.99 16.21; H126 2.80 9.25 14.59; H127 3.35 11.58 15.40; H128 2.52 10.99 16.70", "saddle 2": "O97 5.37 8.13 13.86; O104 4.92 11.49 14.19; Ni112 5.02 9.82 15.03; C113 4.69 8.86 17.86; C114 5.00 10.25 18.21; C115 6.01 10.71 17.42; C116 6.49 9.62 16.60; C117 5.74 8.49 16.90; H118 4.39 8.14 18.62; H119 4.43 10.83 18.92; H120 6.39 11.72 17.38; H121 7.38 9.64 15.98; H122 5.90 7.49 16.51; N123 3.21 9.57 15.66; N124 2.56 10.86 15.77; H125 3.77 8.99 17.10; H126 2.63 9.01 15.04; H127 3.27 11.58 15.63; H128 2.20 10.96 16.72", "the path's end": "O97 5.38 8.10 13.88; O104 4.92 11.51 14.19; Ni112 5.02 9.85 15.01; C113 4.94 9.08 17.92; C114 5.22 10.52 18.18; C115 6.16 10.97 17.33; C116 6.58 9.88 16.45; C117 5.82 8.76 16.76; H118 5.18 8.44 18.78; H119 4.71 11.10 18.94; H120 6.55 11.98 17.26; H121 7.43 9.91 15.79; H122 6.00 7.76 16.40; N123 3.18 9.57 15.55; N124 2.58 10.89 15.73; H125 3.88 8.90 17.67; H126 2.74 9.22 14.70; H127 3.29 11.60 15.57; H128 2.27 10.96 16.69"}, "run_times": ["search for the lowest product with the learned potential PET-MAD and D3(BJ), 2 runs (128 to 133 atoms): 567 to 596 s each on 16 vCPUs (AMD EPYC).", "first guesses at the step's saddles with the learned potential PET-MAD and D3(BJ), 2 runs (128 to 133 atoms): 411 to 535 s each on 16 vCPUs (AMD EPYC, Intel Xeon).", "relaxations with a learned potential, and not DFT, 3 runs (117 to 128 atoms): 31 to 56 s each on one shared H100.", "checks of the proposed structures with the learned potential PET-MAD and D3(BJ), 3 runs (128 to 133 atoms): 55 to 651 s each on 8 vCPUs (AMD EPYC, Intel Xeon).", "r²SCAN+rVV10 relaxation in our DFT code, with the learned potential PET-MAD choosing the steps, 20 runs (112 to 128 atoms): 32 to 1,670 s each on 16 vCPUs (AMD EPYC, Intel Xeon).", "r²SCAN+rVV10 single point in our DFT code, with a search for lower electronic states, 22 runs (112 to 128 atoms): 43 to 717 s each on 16 vCPUs (AMD EPYC, Intel Xeon, Intel Xeon Platinum 8488C).", "r²SCAN+rVV10 relaxation of a molecule in our DFT code, with the learned potential PET-MAD choosing the steps (21 atoms): 54 s on 16 vCPUs (AMD EPYC).", "r²SCAN+rVV10 single point of a molecule in our DFT code, with a search for lower electronic states (21 atoms): 27 s on 16 vCPUs (AMD EPYC).", "search for the step's paths with the learned potential PET-MAD and D3(BJ) (128 atoms): 7,890 s on 16 vCPUs (AMD EPYC).", "searches for saddles and their ends with a learned potential, and not DFT, 3 runs (128 atoms): 36 to 328 s each on one shared H100.", "turning groups about their bonds, with no energies: 3 s on 4 vCPUs (AMD EPYC).", "r²SCAN+rVV10 relaxation of a molecule in our DFT code, with the learned potential PET-MAD choosing the steps, 3 runs (6 to 11 atoms): 19 to 69 s each on 8 vCPUs (AMD EPYC, Intel Xeon).", "r²SCAN+rVV10 single point of a molecule in our DFT code, with a search for lower electronic states, 3 runs (6 to 11 atoms): 15 to 57 s each on 8 vCPUs (AMD EPYC, AMD EPYC 9755).", "r²SCAN+rVV10 search for saddles and their ends in our DFT code, with the learned potential PET-MAD choosing the steps, 3 runs (128 atoms): 1,580 to 8,253 s each on 16 vCPUs (AMD EPYC, Intel Xeon).", "rev-vdW-DF2 single point of a molecule in our DFT code, with a search for lower electronic states, 2 runs (6 to 11 atoms): 17 to 29 s each on 8 vCPUs (AMD EPYC, AMD EPYC 9755).", "RPBE single point of a molecule in our DFT code, with a search for lower electronic states, 2 runs (6 to 11 atoms): 12 to 18 s each on 8 vCPUs (AMD EPYC).", "HSE06-D3(BJ) single point of a molecule in our DFT code, with a search for lower electronic states, 2 runs (6 to 11 atoms): 21 to 37 s each on 8 vCPUs (AMD EPYC).", "ωB97M-V single point of a molecule in our DFT code, with a search for lower electronic states, 2 runs (6 to 11 atoms): 62 to 90 s each on 8 vCPUs (AMD EPYC).", "rev-vdW-DF2 single point in our DFT code, with a search for lower electronic states (122 atoms): 65 s on 16 vCPUs (AMD EPYC).", "RPBE single point in our DFT code, with a search for lower electronic states (122 atoms): 60 s on 16 vCPUs (AMD EPYC).", "HSE06-D3(BJ) single point in our DFT code, with a search for lower electronic states (122 atoms): 381 s on 16 vCPUs (AMD EPYC 9755).", "ωB97M-V single point in our DFT code, with a search for lower electronic states (122 atoms): 1,248 s on 16 vCPUs (AMD EPYC).", "rev-vdW-DF2 single points on 5 structures in our DFT code, with a search for lower electronic states (128 atoms): 397 s on 16 vCPUs (AMD EPYC).", "RPBE single points on 5 structures in our DFT code, with a search for lower electronic states (128 atoms): 251 s on 16 vCPUs (AMD EPYC).", "HSE06-D3(BJ) single points on 5 structures in our DFT code, with a search for lower electronic states (128 atoms): 109 s on one H100.", "ωB97M-V single points on 5 structures in our DFT code, with a search for lower electronic states (128 atoms): 274 s on one H100.", "r²SCAN+rVV10 force constants by finite differences in our DFT code, 6 runs (117 to 128 atoms): 1,067 to 3,028 s each on 16 vCPUs (AMD EPYC, AMD EPYC 9755, Intel Xeon).", "r²SCAN+rVV10 force constants by finite differences in our DFT code, 2 runs (6 to 11 atoms): 100 to 519 s each on 8 vCPUs (AMD EPYC, Intel Xeon)."]}